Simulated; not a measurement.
{"formula": "Li2Si2O5", "space_group": "Ccc2", "property": "elastic stiffness", "method": {"name": "r²SCAN, from the stresses under strains of about 1% with the atoms relaxed, at 0 K", "program": "dft", "known_error": "In our tests of r²SCAN on semiconductors and insulators without moments, the bulk modulus was typically 6% from the measured one (167 crystals), and the shear modulus 4%, mostly too high (57)."}, "notes": ["The constants are the independent ones, in Voigt's notation, with x along a and y in the plane of a and b.", "The first three moduli are a polycrystal's, as Hill's means of Reuss's and Voigt's bounds, and they give the sound speeds and the Debye temperature. The hydrostatic bulk modulus is a single crystal's, in the limit of zero pressure. The minimum conductivity is Cahill's estimate of what vibrations alone would carry in the same solid fully disordered, at high temperature, and isn't the crystal's.", "An elastically stable crystal can still have unstable vibrations.", "The remaining notes are on the crystal's structure and ground state.", "The gap in r²SCAN is typically 20 to 30% too narrow, by our tests."], "values": {"bulk_modulus_GPa": 82.5, "shear_modulus_GPa": 52.5, "young_modulus_GPa": 130, "poisson_ratio": 0.24, "elastically_stable": true, "elastic_constants_GPa": {"C11": 127, "C12": 67.5, "C13": 39.7, "C22": 179, "C23": 41.1, "C33": 150, "C44": 40.7, "C55": 68.5, "C66": 58.1}, "density_g_per_cm3": 2.46, "hydrostatic_bulk_modulus_GPa": 81.5, "bulk_modulus_bounds_GPa": [81.5, 83.6], "shear_modulus_bounds_GPa": [51.1, 53.9], "universal_anisotropy_index": 0.31, "bulk_over_shear_modulus": 1.57, "young_moduli_along_x_y_z_GPa": [97.4, 140, 135], "linear_compressibilities_along_x_y_z_per_TPa": [5.02, 2.64, 4.62], "longitudinal_sound_speed_km_per_s": 7.88, "transverse_sound_speed_km_per_s": 4.62, "mean_sound_speed_km_per_s": 5.13, "debye_temperature_K": 681, "minimum_lattice_thermal_conductivity_W_per_m_K": 1.9}, "measured": ["The measured isotropic Young's modulus is 122 GPa, at room temperature, by ultrasonic resonance, on a fully crystallised glass-ceramic (Mastelaro and Zanotto, Journal of Non-Crystalline Solids, 1999).", "Crystals usually soften as they warm, so a modulus that is measured at room temperature tends to lie below the true one at 0 K.", "Measured: Poisson's ratio 0.19 (polycrystal).", "Measured: density 2.454 g/cm³ (orthorhombic).", "Measured on Li2Si2O5 (amorphous): shear modulus 30 GPa."], "structure": {"cell": {"a": 5.805, "b": 14.633, "c": 4.779}, "sites": [["Li", "8d", 0.1518, 0.0572, 0], ["Si", "8d", 0.1557, 0.3521, 0.5021], ["O", "4c", 0.25, 0.25, 0.5604], ["O", "8d", 0.0942, 0.3626, 0.1664], ["O", "8d", 0.169, 0.0713, 0.5972]], "relaxed_in": "r²SCAN", "starting_structure": "a measured one from the Crystallography Open Database"}, "ground_state": {"method": "r²SCAN", "program": "dft", "energy_above_hull_meV_per_atom": 0, "magnetic_order": "none"}, "run_times": {"this_property": ["r²SCAN relaxation in a fixed cell for the elastic constants, 7 runs (18 atoms, 90 k-points): from 19 s to 43 s (both of those: 5 steps) on 4 vCPUs, summing to 3.4 min."]}}